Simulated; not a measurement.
{"step": "CH2NH* → CHNH* + H*", "face": "NiSi(111)", "about": "Part of a network of reactions for the thermal atomic layer deposition of NiSi on itself. The slab was cut from the crystal at rev-vdW-DF2's lattice (a = 5.156, b = 3.364, c = 5.600 Å), and is 8.2 Å thick, with its lowest 57% of atoms held and Ni and Si outermost. In rev-vdW-DF2 it had the lowest surface energy, by only 1 to 3%, of 39 endings of 9 low-index faces that aren't polar, each in its smallest cell, at chemical potentials midway between those of the film's equilibria with its two neighbouring solids. In rev-vdW-DF2's tests of this slab with Cl, CO and an adatom, a finer k-mesh than the energies' moved an energy of adsorption by up to 0.01 eV (0.8%), a wider cell (where the site was the same) by 0.009 eV (0.7%), and more held layers by 0.03 eV (2.3%), where the percentages are of those energies' mean size.", "method": "Plane-wave PAW DFT in our DFT code. rev-vdW-DF2 made the structures and vibrations, from starts that learned potentials proposed, and r²SCAN+rVV10, optB88-vdW and RPBE are single points on those structures. optB88-vdW is close kin to rev-vdW-DF2, so their agreement shows little, and RPBE has no dispersion, so it binds large fragments too weakly. A star marks what is adsorbed. Each fragment is alone in its cell on a clean face, where a film that grows is crowded and rough. Energies are electronic, with no zero-point energy unless they say so. The slab is Ni42Si48, with its lowest 51 atoms held, in a cell of 1.16 nm² by 25 Å, with a dipole correction. Its k-mesh is 2×2 shifted for structures and 3×3 shifted for energies, which are extrapolated from a Gaussian smearing of 0.2 eV. Each energy had a search for lower electronic states. rev-vdW-DF2's also tested for a magnet, and the other methods have spin only where it found one. Wavenumbers are with the slab held still, so by the reduced mass the stretch of a bond to one of its atoms is too low, by up to about half where that atom is much the lighter. Reactants and products are each at their lowest found, and apart, from runs that aren't among those timed here. Free molecules and solids were relaxed in rev-vdW-DF2 too, in cells and meshes of their own, and each method has one cutoff for them and the slab. Atoms count as bonded within 1.22 times the sum of their covalent radii plus 0.1 Å, and hollows of different stacking aren't told apart.", "search": "The learned potential PET-MAD began 18 scans and 40 guesses with the bonds half made, and refined the lowest, which it also tried at 24 other places. Another learned potential climbed from 32 copies of the lowest tops. DFT tried 3 of the lowest paths, and a lower one may exist. Moves between sites and conformers are taken to be faster than the step. One calculator jumped between all these structures, which is the likely cause of any warning on its trajectory's energy.", "known_errors": ["Against 15 barriers of small molecules on Ru, Rh, Ir and NiAl, derived from measurements (three are those of functionals that match molecular beams, one of them RPBE), the mean absolute error was 0.41 eV (46% of the mean size) in rev-vdW-DF2, 0.50 (55%) in r²SCAN+rVV10, 0.35 (39%) in optB88-vdW and 0.16 (18%) in RPBE. On average rev-vdW-DF2 put the 7 from the gas 0.56 eV (77%) too low, the 5 splittings on the surface 0.29 eV (31%) too low and the 3 recombinations 0.28 eV (22%) too high. In rev-vdW-DF2, 29 differences between them of over 0.2 eV (0.87 on average) were 58% off, and 86% had the right sign. So rev-vdW-DF2 missed our pass mark (0.2 eV and 25%, with differences under 50% off and 85% right in sign). RPBE met it. Trends between faces are barely tested. No measured case had a halogen, a precursor or a large ligand, or was on Mo or a silicide.", "A random 162 steps were searched again on PET-MAD alone, about three times as hard and from another seed. In rev-vdW-DF2 its top was over 0.1 eV lower (about 14% of a typical barrier) in 24, and that much higher in 11. Only 10 of the lower ones were converged saddles that lead to the products, and those were at most 0.5 eV lower.", "As a test of the program alone, VASP made r²SCAN+rVV10 single points on the same structures for 1099 steps of smaller fragments without spin. Its barriers differed from our DFT code's by a mean 0.004 eV (0.6% of their mean size), and by at most 0.03."], "outcome": "The top is a saddle that was converged on DFT's forces, with a negative curvature along its mode. DFT relaxations from its two sides gave the structures before and after it. Those could stop at 0.05 eV/Å, so either may be a shelf and no true minimum.", "top_above_the_reactants_eV": {"rev-vdW-DF2": 0.84, "r²SCAN+rVV10": 0.86, "optB88-vdW": 0.84, "RPBE": 0.85, "range": "0.02 eV, 2% of their mean size (0.02 eV without RPBE)"}, "top_above_the_free_molecule_eV": {"rev-vdW-DF2": -1.61, "r²SCAN+rVV10": -1.91, "optB88-vdW": -1.55, "RPBE": -0.84, "range": "1.07 eV, 72% of their mean size (0.36 eV without RPBE)", "signs": "agree"}, "reaction_energy_eV": {"rev-vdW-DF2": 0.11, "r²SCAN+rVV10": 0.06, "optB88-vdW": 0.11, "RPBE": 0.25, "range": "0.19 eV, 143% of their mean size (0.05 eV without RPBE)", "signs": "agree"}, "rates": {"about": "By transition-state theory, at kT/h over the highest in free energy of the top and the two sides, with no tunnelling, diffusion or count of equivalent paths. Where two fragments meet, a constant is per site, and is to be multiplied by both coverages. The adsorbate's atoms vibrate harmonically on a rigid slab, with imaginary modes and those under 50 cm⁻¹ raised to that, which understates the entropy of what is loosely bound.", "°C": [200, 300, 400], "forward": {"rev-vdW-DF2_zero_point_change_to_the_top_eV": -0.16, "rev-vdW-DF2_prefactor_over_the_top_at_300_°C_per_s": "1.0e+13", "log10_rate_constant_per_s": {"rev-vdW-DF2": [5.8, 7.1, 8.0], "r²SCAN+rVV10": [5.5, 6.9, 7.9], "optB88-vdW": [5.7, 7.0, 8.0], "RPBE": [5.6, 7.0, 8.0], "range": [0.3, 0.2, 0.1], "range_without_RPBE": [0.3, 0.2, 0.1]}}, "backward": {"rev-vdW-DF2_zero_point_change_to_the_top_eV": -0.05, "rev-vdW-DF2_prefactor_over_the_top_at_300_°C_per_s": "1.4e+13", "log10_rate_constant_per_s": {"rev-vdW-DF2": [5.9, 7.2, 8.1], "r²SCAN+rVV10": [5.1, 6.5, 7.6], "optB88-vdW": [5.8, 7.1, 8.0], "RPBE": [7.2, 8.3, 9.1], "range": [2.1, 1.8, 1.5], "range_without_RPBE": [0.8, 0.7, 0.5]}}, "from_the_gas": {"about": "Of an ideal gas that is trapped at every collision, and then either leaves or takes this step, on 15 sites a nm².", "collisions_per_site_and_s_at_10_Pa": [15000.0, 14000.0, 13000.0], "log10_chance_per_collision": {"rev-vdW-DF2": [0.0, 0.0, 0.0], "r²SCAN+rVV10": [0.0, 0.0, 0.0], "optB88-vdW": [0.0, 0.0, 0.0], "RPBE": [0.0, 0.0, 0.0], "range": [0.0, 0.0, 0.0], "range_without_RPBE": [0.0, 0.0, 0.0]}}}, "in_rev-vdW-DF2": {"apart": {"CH2NH*": "C to 1 Si; N to 2 Si", "CHNH*": "C to 2 Si; N to 1 Ni and 1 Si", "H*": "H to 1 Si"}, "along_the_path": {"before": {"eV_against_the_top_on_the_structures_mesh": -0.56, "parting_C1–H3_Å": 1.11, "bonded": "C to 1 Si; N to 1 Si"}, "top": {"eV_against_the_top_on_the_structures_mesh": 0.0, "parting_C1–H3_Å": 1.59, "bonded": "C to 1 Si; H to 1 Si; N to 1 Si"}, "after": {"eV_against_the_top_on_the_structures_mesh": -0.17, "parting_C1–H3_Å": 2.44, "bonded": "C to 1 Si; H to 1 Si; N to 1 Si"}}, "at_the_top": {"bonds_to_the_slab_Å": {"C1–Si(s)": [1.92], "H3–Si(s)": [1.64], "N4–Si(s)": [1.81]}, "own_bonds_Å": {"C1–H2": 1.1, "C1–N4": 1.35, "N4–H5": 1.02}, "bader_charge_e": -1.48, "bader_charges_e": {"C1": -0.11, "H2": 0.07, "H3": -0.39, "N4": -1.43, "H5": 0.39}, "work_function_eV": {"clean": 4.92, "with_it": 4.27}, "largest_move_of_a_slab_atom_Å": 0.35, "wavenumbers_cm-1": "682i 196 321 427 482 559 627 793 901 1124 1235 1329 1398 3006 3408", "structure_Å": "C1 0.00 0.00 1.42; H2 -0.54 -0.15 2.37; H3 0.14 -1.54 1.08; N4 1.25 0.52 1.51; H5 1.70 0.51 2.43; Si(s) -0.95 0.18 -0.24; Si(s) 0.78 -2.26 -0.26; Si(s) 2.19 0.68 -0.03"}}, "notes": ["No barrier was sought between the gas and its adsorbed state."], "run_times": ["a search for a fragment's poses with the learned potential PET-MAD (95 atoms): 158 s on 16 vCPUs (AMD EPYC).", "a search for a step's saddles with the learned potential PET-MAD (95 atoms): 1,192 s on 16 vCPUs (AMD EPYC).", "rev-vdW-DF2 search for a saddle and its ends in our DFT code, with the learned potential PET-MAD choosing the steps (95 atoms): 1,322 s on 16 vCPUs (AMD EPYC).", "rev-vdW-DF2 relaxation of a slab in our DFT code (90 atoms): 40 s on 16 vCPUs (AMD EPYC).", "rev-vdW-DF2 single point on a slab in our DFT code, with a search for lower electronic states, 3 runs (90 to 95 atoms): 27 to 365 s each on 16 vCPUs (AMD EPYC).", "r²SCAN+rVV10 single point on a slab in our DFT code, with a search for lower electronic states, 2 runs (90 to 95 atoms): 126 to 213 s each on 16 vCPUs (AMD EPYC).", "optB88-vdW single point on a slab in our DFT code, with a search for lower electronic states, 2 runs (90 to 95 atoms): 44 to 102 s each on 16 vCPUs (AMD EPYC).", "RPBE single point on a slab in our DFT code, with a search for lower electronic states, 2 runs (90 to 95 atoms): 29 to 60 s each on 16 vCPUs (AMD EPYC).", "searches for saddles and their ends with a learned potential, and not DFT (95 atoms): 20 s on one shared H100.", "rev-vdW-DF2 force constants of an adsorbate by finite differences in our DFT code (95 atoms): 659 s on 16 vCPUs (AMD EPYC)."]}